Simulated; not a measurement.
{"formula": "CsPuTaO6", "space_group": "Imma", "property": "refractive index and optical absorption", "method": {"name": "r²SCAN by independent particles, moved to HSE06's gap, without excitons, local fields, phonons or spin–orbit coupling", "program": "dft", "known_error": "In our test on PbTe, whose gap spin–orbit coupling nearly closes, this method falsely made it a solar cell of 28% efficiency."}, "notes": ["Spin–orbit coupling, which is left out, splits a partly filled f shell, and may change the gap and this spectrum markedly.", "The onsets share the error of HSE06's gap. We have no test on such magnets, and in our tests on four magnetic dioxides of actinides HSE06 missed the measured gap by 0.3 eV on average.", "The remaining notes are on the crystal's structure and ground state.", "A partly filled 5f shell has several states in r²SCAN, and a calculation can end in one that is up to 0.1 eV per atom above the lowest, with another gap and another ranking of the magnetic orders.", "r²SCAN puts the filled 5f levels of plutonium too high and the empty ones too low, so the real gap may be much wider than r²SCAN's, as it was by 1.5 to 2 eV in our tests of three dioxides.", "The ground state's band edges weren't searched for again with spin–orbit coupling, so its gap with that may be too wide. The ground state's two gaps alone don't show whether spin–orbit coupling has inverted the bands.", "With spin–orbit coupling a gap in r²SCAN is usually too narrow, unless the bands are inverted, so it needn't be nearer the real one than the gap without.", "r²SCAN can choose the wrong magnetic order, or give one to a crystal that really has none."], "caution": "Some of these results are doubtful; see the notes after them.", "structure": {"cell": {"a": 7.414, "b": 7.753, "c": 10.722}, "sites": [["Cs", "4e", 0, 0.25, 0.6186], ["Pu", "4a", 0, 0, 0], ["Ta", "4c", 0.25, 0.25, 0.25], ["O", "4e", 0, 0.25, 0.3071], ["O", "4e", 0, 0.25, 0.9262], ["O", "16j", 0.1932, 0.066, 0.1263]], "relaxed_in": "r²SCAN", "starting_structure": "a calculated one from the Alexandria database"}, "values": {"refractive_index_at_long_wavelengths": 2.13, "electronic_permittivity": 4.55, "refractive_index_at_589_nm": 2.24, "refractive_index_at_589_nm_by_polarisation": {"along a": 2.24, "along b": 2.27, "along c": 2.21}, "birefringence_at_long_wavelengths": 0.028, "birefringence_at_589_nm": 0.053, "abbe_number": null, "onset_of_direct_absorption_at_1_per_μm_eV": 2.64, "onset_above_band_gap_eV": 0.18, "onset_of_direct_absorption_at_10_per_μm_eV": 3.52, "direct_absorption_at_589_nm_per_μm": 0, "efficiency_of_an_ideal_solar_cell_0.5_μm_thick_by_direct_absorption_percent": 7.0}, "ground_state": {"method": "r²SCAN", "program": "dft", "energy_above_hull_meV_per_atom": 57, "magnetic_order": "antiferromagnetic"}, "notes_on_the_results": {"notes": ["Spin–orbit coupling takes much of r²SCAN's gap, so this spectrum, which lacks it, may be far from the real one.", "Every transition is moved up by 1.72 eV, which makes the least direct gap 2.46 eV, as in HSE06. That is also its band gap, to within 0.02 eV.", "The transition across r²SCAN's least direct gap is forbidden or nearly so: its Kane energy 2|p|²/m is under 0.01 eV. The first transition at that point whose mean Kane energy is 1 eV or more lies 2.51 eV higher.", "Some polarisation reaches 1 per μm at 2.55 eV, and at 2.70 eV all of them do, a spread of 0.16 eV. By axis, it is first reached at 2.70 eV along a, 2.55 eV along b and 2.67 eV along c.", "Up to 9 eV, the mean ε₂, smoothed by 0.1 eV, has peaks of 0.24 at 2.7 eV, 4.5 at 4.8 eV, 4.0 at 6.3 eV and 5.4 at 7.5 eV.", "The mean index rises by 0.1234 from 656 to 486 nm, for an Abbe number of 10.1, which doesn't count, since the crystal absorbs at or near those wavelengths.", "Sunlight (AM1.5G) offers 6.8 mA/cm² above the band gap of 2.45 eV, of which a film 500 nm thick on a mirror, with no reflection at its front, absorbs 3.6. With only the radiative loss of a perfect absorber with that gap, a film's efficiency would be 7.0%. That is as uncertain as the absorption near the edge.", "The shift exceeds the gap that it corrects, so the strength of the absorption near the edge is uncertain. Where that absorption is strong, the index is uncertain too, even at long wavelengths. In a magnet one shift for all transitions is crude, and those within an ion's own shell, which colour many such crystals, are missing. With Pu, spin–orbit coupling could lower the edge by anything from almost nothing to about 1.2 eV, and no value from this spectrum is corrected for that. If p, d or f levels of Pu form a band edge, spin–orbit coupling mixes them, which can brighten a weak or forbidden transition, though not one that parity forbids, and can shrink the spread between polarisations. r²SCAN misplaces the f levels of Pu, so the transitions from or to them are unreliable.", "The remaining notes are on the crystal's structure and ground state.", "The ground state's moments on plutonium are the spins alone, without the orbital moments that spin–orbit coupling brings. The real moments on plutonium, and their order, may be quite different, or they may vanish.", "Against the structure on which the magnetic orders were first compared, the lowest one's relaxation shifts atoms by up to 0.04 Å."]}, "run_times": {"this_property": ["HSE06 single point with band energies, 2 runs (36 atoms, 18 k-points, bands at 6 k-points, spin-polarised): 18 to 59 min each on 32 vCPUs (Intel Xeon).", "PBEsol+U single point, 2 runs (36 atoms, 4 k-points, spin-polarised): 18 to 28 s each on 4 vCPUs (AMD EPYC).", "PBEsol+U search for the lowest filling of the orbitals (36 atoms, 4 k-points, spin-polarised, light settings): 7.5 min on 4 vCPUs (AMD EPYC).", "r²SCAN single point with independent-particle optics, 2 runs (36 atoms, 64 k-points, spin-polarised): 82 s (1 k-point for the optics, 116 empty bands) and 71 min (192 empty bands, k·p interpolation between the k-points) on 16 vCPUs.", "Together these used 61 vCPU-hours."]}}